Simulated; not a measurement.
{"formula": "W3MoSe8", "space_group": "P-6m2", "property": "point defect", "of": {"defect": "Se vacancy", "site": ["Se", "2h", "1/3", "2/3", 0.4369]}, "method": {"name": "DD-RSH-CAM supercell at one k-point, with the atoms held where r²SCAN+rVV10 left them after a search in PBEsol, and corrected for its size", "program": "VASP 6.6.1, with our DFT code for the band gap and the permittivities, and pydefect 0.10.1 for the correction", "known_error": "Seven anion vacancies' levels were 0.2 eV from measured ones on average."}, "caution": "Some of these results are doubtful; see the notes after them.", "structure": {"cell": {"a": 3.301, "c": 26.271}, "sites": [["W", "1a", 0, 0, 0], ["W", "2h", "1/3", "2/3", 0.2502], ["Mo", "1b", 0, 0, 0.5], ["Se", "2g", 0, 0, 0.1869], ["Se", "2g", 0, 0, 0.3136], ["Se", "2h", "1/3", "2/3", 0.0634], ["Se", "2h", "1/3", "2/3", 0.4369]], "relaxed_in": "r²SCAN+rVV10", "starting_structure": "an ordered model of a disordered alloy, made by putting other elements into a structure from the Materials Project or the Crystallography Open Database and relaxing it with the learned potential PET-OMat"}, "values": {"stable_charges": null, "transition_levels": null}, "ground_state": {"method": "r²SCAN+rVV10", "program": "our DFT code", "energy_above_hull_meV_per_atom": 1, "magnetic_order": "none"}, "notes_on_the_results": {"notes": ["Charges from +2 to −2 were calculated, in a supercell of 108 atoms whose images lie 9.9 Å apart. There, at one mean-value k-point, away from Γ, VASP relaxed eleven defect structures with PBEsol, and then, with r²SCAN+rVV10, the best at each charge that the defect held. A relaxation stops, often at its first step in the second functional, once it is predicted to gain under 4 meV more in the first or 8 meV in the second, and that gain is counted. One that runs out of steps may have up to 50 meV left. The size correction (after Kumagai and Oba) uses a static permittivity taken as 6.5 to 15.0 by axis. In our DFT code's perturbation theory with r²SCAN a polar vibration is too near zero in frequency to fix the permittivity, and that vibration is taken as real and very soft. Of three sites it is on the one that is lowest at a charge of +2, by 0.13 and 0.14 eV in PBEsol. Its other charges were started only there, and on another site its levels may differ. Of the four sites that Se has, only three were calculated.", "VASP then ran DD-RSH-CAM on three of the defect's structures and on the perfect cell, with the atoms held. Those are the states that were stable in r²SCAN or might become so, and the hybrid hasn't tested any other charge. The valence-band top is the perfect cell's highest level, moved by r²SCAN's step from its k-point to the true top, and the gap of 1.4 eV is DD-RSH-CAM's by our DFT code. These values leave out spin–orbit coupling, which narrows the ground state's gap by 0.07 eV. DD-RSH-CAM's share of exact exchange falls from 100% at short range to 8% at long range, which is the inverse of the crystal's electronic permittivity, and is half way between at 0.4 Å. Where a band edge is made of d levels whose shell isn't full, DD-RSH-CAM's gap can be far too wide: by 1 to 3 eV in the monoxides from MnO to NiO (Liu et al., 2020, J. Phys.: Condens. Matter 32, 015502). In our tests it is 0.7 eV too wide in TiO₂, whose shell is empty, and in LiCoO₂, whose cobalt has no moment, it is 6.5 eV where HSE06 gives 4.2.", "Its levels in DD-RSH-CAM aren't settled, since not every run finished soundly.", "Counting from the valence-band top, the study from r²SCAN+rVV10's energies, in HSE06's gap of 1.4 eV, has (0/−1) at 0.89 eV. That puts (0/−1) 0.54 eV below HSE06's conduction-band bottom.", "These further numbers aren't settled. By DD-RSH-CAM's own states, at 0 and −1, (0/−1) lies 0.50 eV below the conduction-band bottom.", "The remaining notes are on the crystal's structure and ground state.", "At its size, the gap in r²SCAN+rVV10 is typically 20 to 40% too narrow, by our tests, and can be under half the real one."]}, "run_times": {"this_property": ["Our DFT code, r²SCAN DFPT permittivity and Born charges with their ground state (12 atoms, 200 k-points, 200-point k-mesh for the density and further k-points of its own for the field's response): 48 s on 16 vCPUs (AMD EPYC).", "Our DFT code, RPA@r²SCAN dielectric matrix at one q-point with its ground state (12 atoms, 9 k-points, 1,034 empty bands, 150 eV screening cutoff): 50 s on 16 vCPUs (AMD EPYC).", "Our DFT code, DD-RSH-CAM single point (12 atoms, 64 k-points): 50 s on 16 vCPUs (AMD EPYC).", "Our DFT code, DD-RSH-CAM's screened stand-in single point with band energies (12 atoms, 64 k-points, bands at 3 k-points): 67 s on 16 vCPUs (AMD EPYC).", "Our DFT code, r²SCAN single point, 2 runs (12 atoms): 10 s (49 k-points) and 24 s (242 k-points) on 4 vCPUs (AMD EPYC).", "Our DFT code, r²SCAN single point with band energies, 3 runs (12 atoms): from 12 s (49 k-points, bands at 18 k-points) to 25 s (49 k-points, bands at 47 k-points) on 4 vCPUs (AMD EPYC), summing to 49 s.", "Our DFT code, HSE06 single point with band energies (12 atoms, 64 k-points, bands at 3 k-points): 56 s on 16 vCPUs (AMD EPYC).", "Our DFT code, r²SCAN DFPT Γ-point phonons, permittivity and Born charges with their ground state (12 atoms, 200 k-points, 200-point k-mesh for the density and further k-points of its own for the field's response): 2.0 min on 16 vCPUs (AMD EPYC).", "pydefect, finite-size charge corrections, 12 runs: 2 to 4 s each on 4 vCPUs, summing to 33 s.", "Its runs, timed or not, include those on the perfect crystal, and the semilocal search for the defect's structures."]}}